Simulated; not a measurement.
{"formula": "Ba4AlBi8", "space_group": "Pmm2", "property": "Bader charges", "method": {"name": "r²SCAN+rVV10, with Bader's analysis of the density", "program": "our DFT code", "known_error": "In our tests on over 100 crystals, our DFT code's and VASP's mean charges of an element differed by 0.01 e in the median, and by about 0.3 e at most, in perchlorates, where our DFT code's match a calculation with all the electrons."}, "notes": ["Sites are numbered by element in the order of the structure's list, and are given only where an element's atoms differ by 0.05 e or more.", "A Bader charge is not an oxidation state: in a salt it's usually smaller, and in an alloy it also counts how the atoms share the space.", "Our own script averages the atoms' charges, and gives any maximum of the density on a bond between two like atoms of a non-metal or metalloid to those atoms.", "Electrons between the atoms, as in an electride, count as an atom's unless the density has a maximum there.", "The values leave out spin–orbit coupling."], "structure": {"cell": {"a": 4.783, "b": 5.146, "c": 18.741}, "sites": [["Ba", "1a", 0, 0, 0], ["Ba", "1b", 0, 0.5, 0.4829], ["Ba", "1c", 0.5, 0, 0.1981], ["Ba", "1d", 0.5, 0.5, 0.6952], ["Al", "1a", 0, 0, 0.7729], ["Bi", "1a", 0, 0, 0.3492], ["Bi", "1a", 0, 0, 0.6241], ["Bi", "1b", 0, 0.5, 0.1584], ["Bi", "1b", 0, 0.5, 0.851], ["Bi", "1c", 0.5, 0, 0.5049], ["Bi", "1c", 0.5, 0, 0.8526], ["Bi", "1d", 0.5, 0.5, 0.0483], ["Bi", "1d", 0.5, 0.5, 0.3343]], "relaxed_in": "r²SCAN+rVV10", "starting_structure": "a calculated one from the Alexandria database"}, "values": {"mean_charges_e": {"Ba": 1.23, "Al": 0.84, "Bi": -0.72}, "charges_of_unlike_sites_e": {"Ba1": 1.24, "Ba2": 1.19, "Ba3": 1.21, "Ba4": 1.28, "Bi1": -0.49, "Bi2": -1.1, "Bi3": -0.62, "Bi4": -0.76, "Bi5": -0.54, "Bi6": -0.87, "Bi7": -0.83, "Bi8": -0.55}, "mean_basin_volumes_Å3": {"Ba": 29.0, "Al": 16.5, "Bi": 41.1}}, "ground_state": {"method": "r²SCAN+rVV10", "program": "our DFT code", "energy_above_hull_meV_per_atom": 61, "magnetic_order": "none"}, "run_times": {"this_property": ["Our DFT code, r²SCAN+rVV10 single point with Bader charges (13 atoms, 196 k-points): 41 s on 16 vCPUs (AMD EPYC)."]}}